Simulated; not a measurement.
{"formula": "La2Ni3RuGe4", "space_group": "P-4m2", "property": "Mössbauer parameters", "of": {"nucleus": "99Ru"}, "method": {"name": "r²SCAN", "program": "dft", "known_error": "In our tests its isomer shifts missed 11 measured ones by 0.06 mm/s on average, of a range of 1.9."}, "notes": ["The parameters are for atoms at rest. Velocities are for the γ ray of 89.4 keV. The coupling is eQVzz, for the excited level's tabulated quadrupole moment Q of +231 mb (Stone, IAEA, INDC(NDS)-0833, 2021).", "The isomer shift is against Ru metal, from the density at the nucleus by a straight line that is fitted to the measured shifts of 11 sites. Four of those are complex ions, which we calculated in salts of our own choice. We haven't compared this nucleus's calculated couplings with measured ones."], "structure": {"cell": {"a": 4.168, "c": 9.988}, "sites": [["La", "2g", 0, 0.5, 0.2584], ["Ni", "1a", 0, 0, 0], ["Ni", "2g", 0, 0.5, 0.6221], ["Ru", "1b", 0.5, 0.5, 0], ["Ge", "1c", 0.5, 0.5, 0.5], ["Ge", "1d", 0, 0, 0.5], ["Ge", "2g", 0, 0.5, 0.8691]], "relaxed_in": "r²SCAN", "starting_structure": "a calculated one from the Alexandria database"}, "values": {"sites": {"Ru": {"isomer_shift_mm_per_s": -0.37, "quadrupole_coupling_mm_per_s": -0.13, "Vzz_1e21_V_per_m2": -1.72, "asymmetry": 0, "Vzz_axis": "along c"}}}, "ground_state": {"method": "r²SCAN", "program": "dft", "energy_above_hull_meV_per_atom": 5, "magnetic_order": "none"}, "notes_on_the_results": {"notes": ["By Löwdin's projections, Ru's d orbitals hold 7.47 electrons, and dxy + dx²−y² − (dxz + dyz)/2 − dz² is −0.17, with z along the axis of Vzz. These counts move charge from anions to cations, so they compare only between sites with like neighbours, and to about 0.03 electron. A positive imbalance makes Vzz more positive, but uneven p orbitals, which aren't counted, often outweigh it."]}, "run_times": {"this_property": ["r²SCAN single point with electric field gradients, 2 runs (10 atoms): 29 s (1,152 k-points) and 46 s (2,250 k-points) on 16 vCPUs (AMD EPYC).", "r²SCAN single point (10 atoms, 486 k-points): 61 s on 4 vCPUs (AMD EPYC).", "Together these used 24 vCPU-minutes."]}}